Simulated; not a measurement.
{"material": "LaS on α-Ga₂O₃(0001)", "family": "contacts to zinc oxide and gallium oxide", "design": {"semiconductor": "alpha-Ga2O3", "face": "(0001)", "contact": "LaS"}, "name": "LaS on α-Ga₂O₃(0001)", "semiconductor": "alpha-Ga2O3", "semiconductor_face": "(0001)", "contact": "LaS", "contact_structure": "relaxed from COD 1539531", "contact_space_group": "Fm-3m", "spin": "none, so any magnetic order is left out", "terminating_element": null, "segregated_element": null, "method": "Periodic cells of alternating semiconductor and contact, each with two interfaces and its own orientation of the contact, which takes the strain. The learned potential PET-MAD chose each cell's endings and arrangement. Our DFT code then relaxed all but the semiconductor's middle in r²SCAN (PAW, 480 eV). A barrier joins r²SCAN's Fermi level to the bulk's HSE06 band edges through the electrostatic potential in that middle, with spin–orbit coupling in the valence edge. It and the interface energy are means of the cell's two interfaces. The interface energy is against the bulk semiconductor and the strained contact, whose strain energy is the learned potential's, at the chemical potentials given, which are in the middle of any range that is left free, and against the pure element for any added atoms. That with no reservoir has each cell at the potentials that favour it least, of those that the two crystals allow. A relaxation has settled once its forces are under 0.12 eV/Å and the next step promises under 0.03 eV, or once they are under 0.35 eV/Å and two steps have gained under 0.03 eV.", "check_against_measurements": {"summary": "This method failed its comparison with measurements on such contacts. Against published electron barriers of 28 contacts on ZnO and β-Ga₂O₃, it was 0.57 eV off (root mean square), and 0.28 eV too low on average. The difference between two contacts was 0.75 eV off, which is worse than the 0.25 eV of predicting none, as it makes barriers vary with the metal far more than measured ones do. Compounds and interface energies are unchecked. That comparison came before the search was made to favour stoichiometric faces, and a rerun of most of its cases was still worse than predicting none. The calculated gaps of ZnO and β-Ga₂O₃ are only 2.50 and 4.19 eV, against a measured 3.35 (as quoted in Allen's thesis, University of Canterbury, 2008) and 4.88 (as quoted by Mock et al., Physical Review B 96, 245205, 2017), so hole barriers are probably too low. So these values are this method's, and aren't known to be a real contact's.", "properties": {}}, "notes": ["every interface is clean and at 0 K; the search lets the outer 3 to 4 Å of each crystal mix, which for a reactive metal can take up most or all of the contact, as that may be only 11 Å thick", "the search is short and can miss the lowest arrangement, and the barriers have no image lowering or band bending", "the k-mesh is shifted to leave out the zone's centre, so states at a band's very edge aren't sampled; a negative barrier means that the Fermi level lies in the band, and its size is rough", "VASP supplied the band edges' small steps from the k-mesh to the true extrema, and the spin–orbit shift", "in choosing the cells, any more or less O than a stoichiometric face has was priced at whichever end of the semiconductor's range of chemical potentials favours it least"], "caution": "Some of these results are doubtful; see the notes after them.", "electron_barrier_eV": 0.22, "hole_barrier_eV": 4.4, "hse06_band_gap_eV": 4.62, "interface_energy_J_per_m2": -2.54, "interface_energy_with_no_reservoir_J_per_m2": 0.81, "values_are": "means over the cells", "cells_without_a_result": 0, "barrier_standard_error_eV": 0.3, "barrier_standard_error_is": "from the difference between a cell's two interfaces", "chemical_potentials_against_the_elements_eV": {"Ga": -2.59, "O": -1.72, "La": -2.44, "S": -2.44}, "cells": [{"contact_face": "(111)", "contact_strains_percent": [3.7, 3.7], "area_angstrom2": 64.5, "formula": "Ga60La20O100S16", "electron_barrier_eV": 0.22, "hole_barrier_eV": 4.4, "interface_energy_J_per_m2": -2.54, "rough_electron_barriers_at_the_semiconductors_upper_and_lower_faces_from_the_field_in_its_middle_eV": [0.52, -0.08], "k_mesh": [4, 4, 1], "largest_force_eV_per_angstrom": 0.095, "relaxation_settled": true, "thickest_mixed_layer_angstrom": 1.5, "contact_atoms": 36, "contact_atoms_over_3.6_angstrom_from_the_semiconductors": 17, "structure_from_the_learned_potential": {"lattice_angstrom": [[0.0, 8.633, 0.0], [-7.476, -4.317, 0.0], [-3.028, -1.93, 39.813]], "species": ["La", "La", "La", "La", "S", "S", "S", "S", "O", "La", "La", "La", "La", "O", "O", "O", "O", "O", "O", "O", "O", "Ga", "Ga", "Ga", "Ga", "Ga", "Ga", "O", "O", "O", "O", "O", "O", "O", "O", "O", "Ga", "Ga", "Ga", "Ga", "Ga", "Ga", "O", "O", "O", "O", "O", "O", "O", "O", "O", "Ga", "Ga", "Ga", "Ga", "Ga", "Ga", "O", "O", "O", "O", "O", "O", "O", "O", "O", "Ga", "Ga", "Ga", "Ga", "Ga", "Ga", "O", "O", "O", "O", "O", "O", "O", "O", "O", "Ga", "Ga", "Ga", "Ga", "Ga", "Ga", "O", "O", "O", "O", "O", "O", "O", "O", "O", "Ga", "Ga", "Ga", "Ga", "Ga", "Ga", "O", "O", "O", "O", "O", "O", "O", "O", "O", "Ga", "Ga", "Ga", "Ga", "Ga", "Ga", "O", "O", "O", "O", "O", "O", "O", "O", "O", "Ga", "Ga", "Ga", "Ga", "Ga", "Ga", "O", "O", "O", "O", "O", "O", "O", "O", "O", "Ga", "Ga", "Ga", "Ga", "Ga", "Ga", "O", "O", "O", "O", "O", "O", "O", "O", "O", "Ga", "Ga", "Ga", "Ga", "O", "Ga", "Ga", "O", "O", "O", "O", "O", "O", "O", "La", "La", "La", "La", "O", "O", "S", "S", "S", "S", "La", "La", "La", "La", "S", "S", "S", "S", "La", "La", "La", "La", "S", "S", "S", "S"], "cartesian_positions_angstrom": [[-1.04, 5.202, -16.452], [-4.875, 3.04, -16.417], [-1.086, 0.937, -16.405], [-4.921, -1.276, -16.052], [-3.444, 5.003, -15.005], [-3.396, 1.217, -14.796], [-0.182, 3.094, -14.714], [-7.407, 3.069, -14.702], [-4.764, -1.222, -13.905], [-2.684, -1.541, -12.971], [-5.575, 0.568, -12.666], [-2.614, 3.541, -12.522], [-7.007, -3.992, -12.168], [-4.675, 4.67, -11.773], [-1.712, 5.486, -11.593], [-3.917, 1.798, -11.437], [-6.542, 2.525, -11.411], [-1.038, 2.26, -11.32], [-1.655, -0.259, -11.23], [-4.013, -1.331, -11.112], [-6.77, -0.24, -11.065], [-0.196, 5.657, -10.426], [-2.407, 1.336, -10.336], [-4.766, 5.803, -10.281], [-5.051, 2.735, -10.029], [-2.523, -1.345, -9.796], [-0.033, 2.915, -9.745], [-5.919, 4.392, -9.446], [-3.273, 2.858, -9.22], [-0.799, 7.01, -9.044], [-5.968, 1.412, -9.015], [-5.75, -1.652, -8.965], [-0.838, 4.425, -8.969], [-3.42, 5.773, -8.974], [-3.25, 0.191, -8.95], [-0.962, 1.423, -8.905], [-7.425, 4.266, -8.189], [-5.011, 0.038, -8.15], [-2.56, 4.262, -8.143], [-0.034, 5.733, -7.567], [-2.462, 1.382, -7.479], [-4.984, -2.789, -7.436], [-4.073, 4.313, -6.833], [-6.71, 3.0, -6.823], [-6.511, -0.021, -6.777], [-4.198, -1.254, -6.748], [-6.722, -3.023, -6.771], [-1.767, 2.994, -6.755], [-4.226, 1.334, -6.761], [-1.486, -0.055, -6.741], [-1.76, 5.604, -6.733], [-0.009, 2.875, -5.893], [-2.472, -1.457, -5.875], [-4.996, 2.879, -5.909], [-4.978, 0.009, -5.292], [-7.481, -4.323, -5.308], [-2.478, 4.314, -5.29], [-3.24, -0.126, -4.505], [-0.762, 1.568, -4.525], [-3.472, 2.88, -4.522], [-5.741, 4.19, -4.527], [-3.264, 5.876, -4.522], [-5.955, -1.449, -4.528], [-0.745, 4.184, -4.509], [-5.753, 1.572, -4.525], [-0.969, 7.182, -4.506], [-2.492, 1.439, -3.657], [-4.984, -2.878, -3.657], [0.0, 5.755, -3.657], [0.0, 2.878, -3.064], [-2.492, -1.439, -3.064], [-4.984, 2.878, -3.064], [-6.72, 0.128, -2.24], [-1.736, 2.75, -2.24], [-6.498, -2.878, -2.24], [-1.736, 0.128, -2.24], [-4.228, -1.567, -2.24], [-1.513, 5.755, -2.24], [-4.228, 4.445, -2.24], [-6.72, 2.75, -2.24], [-4.005, 1.439, -2.24], [-4.984, 0.0, -1.417], [-7.476, -4.316, -1.417], [-2.492, 4.316, -1.417], [-2.492, 1.439, -0.823], [-4.984, 5.755, -0.823], [-7.476, 1.439, -0.823], [-0.757, 1.311, 0.0], [-5.741, -1.311, 0.0], [-0.979, 4.316, 0.0], [-3.249, 5.627, 0.0], [-0.757, 7.322, 0.0], [-3.471, 0.0, 0.0], [-5.741, 1.311, 0.0], [-3.249, 3.006, 0.0], [-5.963, 4.316, 0.0], [0.0, 2.878, 0.823], [-2.492, -1.439, 0.823], [-4.984, 2.878, 0.823], [-4.984, 0.0, 1.417], [-7.476, -4.316, 1.417], [-2.492, 4.316, 1.417], [-4.228, 1.567, 2.24], [-6.72, -0.128, 2.24], [-4.005, -1.439, 2.24], [-6.72, -2.75, 2.24], [-1.736, -0.128, 2.24], [-6.498, 2.878, 2.24], [-1.736, 5.884, 2.24], [-4.228, 4.188, 2.24], [-1.513, 2.878, 2.24], [-2.492, 1.439, 3.064], [-4.984, -2.878, 3.064], [0.0, 5.755, 3.064], [0.0, 2.878, 3.657], [-2.492, -1.439, 3.657], [-4.984, 2.878, 3.657], [-5.737, -1.554, 4.516], [-3.259, 0.128, 4.486], [-5.963, 1.44, 4.511], [-0.751, 7.047, 4.492], [-5.736, 4.447, 4.5], [-0.975, 1.45, 4.481], [-3.264, 2.75, 4.51], [-0.752, 4.446, 4.506], [-3.458, 5.752, 4.529], [-4.983, 0.013, 5.304], [-7.484, -4.316, 5.274], [-2.479, 4.303, 5.3], [-2.473, 1.43, 5.892], [-4.975, -2.85, 5.89], [-0.027, 5.742, 5.889], [-1.524, -0.03, 6.639], [-1.766, 3.028, 6.72], [-4.221, 1.291, 6.749], [-6.682, -3.005, 6.742], [-6.693, 2.983, 6.752], [-4.192, -1.341, 6.809], [-4.046, 4.34, 6.809], [-6.549, 0.017, 6.823], [-1.726, 5.641, 6.861], [-4.972, 2.849, 7.504], [-0.023, 2.822, 7.687], [-2.47, -1.349, 7.706], [-7.47, -4.28, 8.064], [-2.559, 4.25, 8.102], [-4.958, -0.024, 8.132], [-0.874, 1.486, 8.776], [-0.964, 7.319, 8.903], [-5.968, -1.371, 8.991], [-5.788, 1.558, 9.01], [-3.331, -0.129, 9.09], [-0.888, 4.06, 9.063], [-3.519, 2.868, 9.072], [-5.786, 4.2, 9.138], [-3.145, 5.738, 9.233], [-0.136, 5.762, 9.187], [-5.011, -2.788, 9.555], [-2.457, 1.367, 9.828], [-5.089, 2.747, 10.344], [-0.564, 5.635, 10.965], [-0.821, 3.591, 11.017], [-2.609, 5.941, 11.116], [-1.275, 1.793, 11.283], [-3.972, 1.582, 11.331], [-4.68, -2.606, 11.37], [-2.401, 4.243, 11.897], [-5.994, 3.336, 11.915], [-6.806, -0.715, 12.193], [-2.232, 7.242, 12.36], [-4.34, -0.42, 12.496], [-6.889, -3.153, 12.576], [-0.1, 5.823, 13.157], [-3.976, 3.3, 13.26], [-5.296, 1.278, 14.007], [-5.086, 5.261, 14.082], [-2.548, 1.186, 15.224], [-2.399, 5.4, 15.344], [-6.806, -1.042, 15.328], [-6.89, 3.358, 15.404], [-5.202, 5.481, 16.24], [-5.277, 1.139, 16.247], [-1.668, 7.636, 16.892], [-1.565, 3.259, 16.918], [-0.342, 1.112, 18.544], [-4.178, -1.017, 18.404], [-0.341, 5.468, 18.525], [-4.159, 3.29, 18.382], [-2.9, 5.444, 20.143], [-6.587, 3.293, 20.125], [-2.899, 1.134, 20.151], [-6.598, -1.029, 20.135], [-1.61, 7.628, 21.805], [-5.416, 5.452, 21.825], [-1.593, 3.25, 21.792], [-5.39, 1.127, 21.754]]}, "structure_relaxed_in_r2scan": {"lattice_angstrom": [[0.0, 8.633, 0.0], [-7.476, -4.317, 0.0], [-2.984, -1.894, 39.662]], "species": ["La", "La", "La", "La", "S", "S", "S", "S", "O", "La", "La", "La", "La", "O", "O", "O", "O", "O", "O", "O", "O", "Ga", "Ga", "Ga", "Ga", "Ga", "Ga", "O", "O", "O", "O", "O", "O", "O", "O", "O", "Ga", "Ga", "Ga", "Ga", "Ga", "Ga", "O", "O", "O", "O", "O", "O", "O", "O", "O", "Ga", "Ga", "Ga", "Ga", "Ga", "Ga", "O", "O", "O", "O", "O", "O", "O", "O", "O", "Ga", "Ga", "Ga", "Ga", "Ga", "Ga", "O", "O", "O", "O", "O", "O", "O", "O", "O", "Ga", "Ga", "Ga", "Ga", "Ga", "Ga", "O", "O", "O", "O", "O", "O", "O", "O", "O", "Ga", "Ga", "Ga", "Ga", "Ga", "Ga", "O", "O", "O", "O", "O", "O", "O", "O", "O", "Ga", "Ga", "Ga", "Ga", "Ga", "Ga", "O", "O", "O", "O", "O", "O", "O", "O", "O", "Ga", "Ga", "Ga", "Ga", "Ga", "Ga", "O", "O", "O", "O", "O", "O", "O", "O", "O", "Ga", "Ga", "Ga", "Ga", "Ga", "Ga", "O", "O", "O", "O", "O", "O", "O", "O", "O", "Ga", "Ga", "Ga", "Ga", "O", "Ga", "Ga", "O", "O", "O", "O", "O", "O", "O", "La", "La", "La", "La", "O", "O", "S", "S", "S", "S", "La", "La", "La", "La", "S", "S", "S", "S", "La", "La", "La", "La", "S", "S", "S", "S"], "cartesian_positions_angstrom": [[-1.061, 5.204, -16.446], [-4.878, 3.048, -16.407], [-1.098, 0.956, -16.385], [-4.969, -1.284, -16.038], [-3.468, 5.045, -14.914], [-3.381, 1.249, -14.665], [-0.222, 3.122, -14.616], [-7.396, 3.038, -14.606], [-4.842, -1.174, -13.8], [-2.732, -1.439, -13.034], [-5.721, 0.686, -12.825], [-2.604, 3.551, -12.567], [-7.023, -3.91, -12.267], [-4.752, 4.579, -11.609], [-1.744, 5.54, -11.517], [-3.944, 1.843, -11.386], [-6.562, 2.623, -11.318], [-1.047, 2.306, -11.29], [-1.64, -0.208, -11.218], [-3.972, -1.37, -11.071], [-6.742, -0.181, -11.063], [-0.188, 5.681, -10.442], [-2.422, 1.34, -10.349], [-4.747, 5.813, -10.244], [-5.05, 2.783, -10.041], [-2.483, -1.371, -9.86], [-0.02, 2.948, -9.777], [-5.777, 4.405, -9.15], [-3.248, 2.802, -9.097], [-0.79, 7.021, -9.006], [-5.944, 1.434, -8.96], [-5.756, -1.638, -8.961], [-0.816, 4.432, -8.941], [-3.401, 5.765, -8.924], [-3.221, 0.158, -8.938], [-0.932, 1.43, -8.897], [-7.439, 4.27, -8.175], [-4.987, 0.018, -8.183], [-2.532, 4.267, -8.127], [-0.001, 5.735, -7.584], [-2.47, 1.411, -7.533], [-4.992, -2.86, -7.493], [-4.032, 4.309, -6.75], [-6.722, 2.998, -6.76], [-6.498, -0.02, -6.746], [-4.22, -1.3, -6.735], [-6.71, -3.025, -6.72], [-1.753, 2.989, -6.715], [-4.213, 1.312, -6.725], [-1.499, -0.028, -6.716], [-1.73, 5.606, -6.705], [0.0, 2.871, -5.9], [-2.48, -1.455, -5.902], [-4.991, 2.864, -5.912], [-4.977, -0.001, -5.32], [-7.481, -4.325, -5.314], [-2.482, 4.314, -5.297], [-3.246, -0.133, -4.482], [-0.755, 1.565, -4.487], [-3.472, 2.88, -4.484], [-5.743, 4.182, -4.49], [-3.253, 5.878, -4.489], [-5.958, -1.441, -4.491], [-0.75, 4.18, -4.478], [-5.744, 1.564, -4.496], [-0.976, 7.189, -4.478], [-2.492, 1.439, -3.657], [-4.984, -2.878, -3.657], [0.0, 5.755, -3.657], [0.0, 2.878, -3.064], [-2.492, -1.439, -3.064], [-4.984, 2.878, -3.064], [-6.72, 0.128, -2.24], [-1.736, 2.75, -2.24], [-6.498, -2.878, -2.24], [-1.736, 0.128, -2.24], [-4.228, -1.567, -2.24], [-1.513, 5.755, -2.24], [-4.228, 4.445, -2.24], [-6.72, 2.75, -2.24], [-4.005, 1.439, -2.24], [-4.984, 0.0, -1.417], [-7.476, -4.316, -1.417], [-2.492, 4.316, -1.417], [-2.492, 1.439, -0.823], [-4.984, 5.755, -0.823], [-7.476, 1.439, -0.823], [-0.757, 1.311, 0.0], [-5.741, -1.311, 0.0], [-0.979, 4.316, 0.0], [-3.249, 5.627, 0.0], [-0.757, 7.322, 0.0], [-3.471, 0.0, 0.0], [-5.741, 1.311, 0.0], [-3.249, 3.006, 0.0], [-5.963, 4.316, 0.0], [0.0, 2.878, 0.823], [-2.492, -1.439, 0.823], [-4.984, 2.878, 0.823], [-4.984, 0.0, 1.417], [-7.476, -4.316, 1.417], [-2.492, 4.316, 1.417], [-4.228, 1.567, 2.24], [-6.72, -0.128, 2.24], [-4.005, -1.439, 2.24], [-6.72, -2.75, 2.24], [-1.736, -0.128, 2.24], [-6.498, 2.878, 2.24], [-1.736, 5.884, 2.24], [-4.228, 4.188, 2.24], [-1.513, 2.878, 2.24], [-2.492, 1.439, 3.064], [-4.984, -2.878, 3.064], [0.0, 5.755, 3.064], [0.0, 2.878, 3.657], [-2.492, -1.439, 3.657], [-4.984, 2.878, 3.657], [-5.735, -1.557, 4.484], [-3.267, 0.131, 4.46], [-5.965, 1.433, 4.479], [-0.748, 7.049, 4.464], [-5.739, 4.448, 4.471], [-0.979, 1.445, 4.457], [-3.258, 2.754, 4.486], [-0.758, 4.447, 4.48], [-3.465, 5.746, 4.492], [-4.988, 0.008, 5.312], [-7.486, -4.316, 5.282], [-2.48, 4.309, 5.314], [-2.481, 1.426, 5.908], [-4.977, -2.856, 5.89], [-0.023, 5.743, 5.897], [-1.528, -0.049, 6.605], [-1.762, 3.021, 6.704], [-4.239, 1.312, 6.724], [-6.696, -3.01, 6.699], [-6.685, 2.987, 6.71], [-4.19, -1.332, 6.749], [-4.034, 4.33, 6.774], [-6.54, 0.007, 6.778], [-1.743, 5.629, 6.793], [-4.981, 2.868, 7.541], [-0.025, 2.813, 7.696], [-2.469, -1.374, 7.7], [-7.464, -4.289, 8.063], [-2.549, 4.241, 8.111], [-4.955, -0.02, 8.119], [-0.888, 1.466, 8.746], [-0.937, 7.28, 8.854], [-5.953, -1.396, 8.92], [-5.784, 1.549, 9.005], [-3.302, -0.131, 8.989], [-0.87, 4.063, 9.04], [-3.507, 2.85, 9.059], [-5.759, 4.183, 9.057], [-3.142, 5.743, 9.176], [-0.121, 5.755, 9.283], [-5.008, -2.803, 9.541], [-2.464, 1.316, 9.87], [-5.019, 2.697, 10.378], [-0.61, 5.598, 11.018], [-0.843, 3.568, 11.051], [-2.66, 5.914, 11.162], [-1.248, 1.762, 11.252], [-3.953, 1.444, 11.287], [-4.657, -2.57, 11.319], [-2.49, 4.166, 11.828], [-5.924, 3.365, 11.864], [-6.835, -0.761, 12.212], [-2.252, 7.225, 12.373], [-4.346, -0.484, 12.692], [-6.928, -3.195, 12.681], [-0.114, 5.738, 13.281], [-4.013, 3.303, 13.36], [-5.322, 1.304, 13.988], [-5.069, 5.366, 14.031], [-2.598, 1.194, 15.26], [-2.406, 5.398, 15.328], [-6.803, -0.998, 15.32], [-6.871, 3.422, 15.328], [-5.205, 5.537, 16.272], [-5.306, 1.177, 16.355], [-1.635, 7.642, 16.928], [-1.563, 3.285, 16.966], [-0.286, 1.128, 18.478], [-4.183, -0.985, 18.344], [-0.281, 5.49, 18.459], [-4.174, 3.332, 18.334], [-2.859, 5.461, 20.136], [-6.577, 3.331, 20.114], [-2.861, 1.17, 20.12], [-6.589, -1.002, 20.114], [-1.585, 7.677, 21.739], [-5.416, 5.503, 21.775], [-1.547, 3.256, 21.727], [-5.355, 1.166, 21.676]]}}], "notes_on_the_results": {"notes": ["in cell 1 one or more of the contact's atoms have at least four O neighbours, as in their oxide, which the mixed layer's thickness can miss; the barrier is that of this reacted interface", "in cell 1 the two interfaces together hold much more O than the semiconductor's formula gives, as the search could add and remove atoms; a real contact with less O to draw on could have another barrier", "at electron barriers under 0.27 eV the Fermi level is inside r²SCAN's own conduction band, whose electrons may hold the barrier up", "in its cell the two crystals have mixed, so the interface isn't abrupt: the barrier there is that of the mixed layer found, and not of the contact's own crystal and face, and the interface energy includes the heat of that reaction, as far as this thin cell and short search let it go", "the search could add or remove atoms at the chemical potentials given, as if from a reservoir, and the interface energy includes what that gained; had the two crystals been their only source, with pure elements left over, the same cells would give 0.81 J/m², or less if those elements reacted in turn"]}, "run_times": ["structure search with the learned potential PET-MAD (196 atoms): 975 s on 16 vCPUs (AMD EPYC).", "r²SCAN relaxation in our DFT code (196 atoms): 322 s on 16 vCPUs (Intel Xeon).", "r²SCAN single point in our DFT code (196 atoms): 1,215 s on 16 vCPUs (AMD EPYC)."]}